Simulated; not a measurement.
{"formula": "Nb9O21(PO4)", "space_group": "I-4", "property": "point defect", "of": {"defect": "Ta on Nb's site", "site": ["Nb", "2a", 0, 0, 0]}, "method": {"name": "HSE06 supercell at one k-point, with the atoms held where r²SCAN left them after a search in PBEsol, and corrected for its size", "program": "VASP 6.6.1, with our DFT code for the band gap and the permittivities, and pydefect 0.10.1 for the correction"}, "notes": ["VASP then ran HSE06 on four of the defect's structures and on the perfect cell, with the atoms held. Those are the states that were stable in r²SCAN or might become so, with any other spin that lay lowest in PBEsol but that neither of the two could hold, and the hybrid hasn't tested any other charge. The valence-band top is the perfect cell's highest level, moved by r²SCAN's step from its k-point to the true top, and the gap of 3.7 eV is HSE06's by our DFT code.", "Where Ta has a partly filled d or f shell, its levels are less sure, since its structures and spins come from semilocal functionals, and a hybrid too can misplace such a shell.", "An electron that might trap itself beside it wasn't sought. Only the nearest neighbours are listed, so longer bonds may be left out.", "In such a compound of Nb, HSE06's gap may be too wide as well as too narrow, and the levels' depths err with it.", "The remaining notes are on the crystal's structure and ground state.", "The gap in r²SCAN is typically 20 to 30% too narrow, by our tests."], "caution": "Some of these results are doubtful; see the notes after them.", "structure": {"cell": {"a": 15.671, "c": 3.823}, "sites": [["Nb", "2a", 0, 0, 0], ["Nb", "8g", 0.1093, 0.2181, -0.0068], ["Nb", "8g", 0.1131, 0.6709, -0.0036], ["P", "2c", 0, 0.5, 0.25], ["O", "2b", 0, 0, 0.5], ["O", "8g", 0.0106, 0.7198, -0.0097], ["O", "8g", 0.0508, 0.4352, 0.469], ["O", "8g", 0.053, 0.116, -0.0023], ["O", "8g", 0.1128, 0.252, 0.4912], ["O", "8g", 0.1554, 0.3553, -0.0095], ["O", "8g", 0.1753, 0.7799, 0.0175]], "relaxed_in": "r²SCAN", "starting_structure": "a measured one from the Crystallography Open Database"}, "values": {"host_band_gap_eV": 3.69, "stable_charges": null, "transition_levels": [{"charges": "+3/0", "above_valence_band_eV": null, "below_conduction_band_eV": null}]}, "ground_state": {"method": "r²SCAN", "program": "our DFT code", "energy_above_hull_meV_per_atom": 0, "magnetic_order": "none"}, "notes_on_the_results": {"notes": ["By its imaginary polar vibration the perfect crystal would distort at 0 K, and these numbers are for the undistorted form.", "Charges from +4 to −2 were calculated, in a supercell of 105 atoms whose images lie 11.5 Å apart. There, at one mean-value k-point, away from Γ, VASP relaxed 23 defect structures with PBEsol, and then, with r²SCAN, the best at each charge that the defect held. A relaxation stops, often at its first step in the second functional, once it is predicted to gain under 4 meV more in the first or 8 meV in the second, and that gain is counted. One that runs out of steps may have up to 50 meV left. The size correction (after Kumagai and Oba) uses a static permittivity taken as 49 to over 200 by axis. In our DFT code's perturbation theory with r²SCAN a polar vibration is imaginary, at 150i cm⁻¹, so the crystal has no static permittivity of its own, and that vibration is taken as real and very soft. Of three sites it is on the one that is lowest at a charge of 0, by 0.15 and 0.17 eV in PBEsol. Its other charges were started only there, and on another site its levels may differ.", "The study in r²SCAN has these doubts. The closed shell at a charge of +2 came out unstable beside a stable open one, from whose structure it wasn't started. So a lower form or spin of it may have been missed, and its energy and levels aren't settled. The hybrid ran only on its structures, so a level beside a charge of +2 isn't settled here either.", "As the Fermi level rises through the gap, the defect's charge seems to go from +3 to 0. (+3/0) isn't settled, and came out 0.89 eV above the valence-band top and 2.80 eV below the conduction-band bottom. It takes more than one electron at once (negative U), and there the charge +2 lies 0.34 eV higher and +1 lies 0.56 eV higher. No negative state was found to be stable in the gap.", "Counting from the valence-band top, the study from r²SCAN's energies, in the same gap, has (+3/0) at 0.90 eV. Not all of that study's levels are settled.", "At a charge of 0, it has 6 O at 1.89 to 1.99 Å, where Nb had 6 O at 1.91 to 2.00 Å. At a charge of +3, with one unpaired electron and 89% of the atoms' spin on two O, it has 6 O at 1.83 to 2.22 Å, where Nb had 6 O at 1.91 to 2.00 Å, and one O atom has moved 1.1 Å off its site, and two O have formed a bond of 1.32 Å.", "At a charge of +2, HSE06 leaves a force of 1.1 eV/Å, net of any in the perfect cell, on an atom of a localised state that misses being stable by 0.34 eV, so that state might gain up to some tenths of an eV by relaxing.", "Another form of this crystal is 1 meV per atom lower, so this one may be unstable to a distortion that this supercell can't hold."], "on_the_method": {"known_error": "This sort of defect wasn't checked systematically, but donors' levels deeper than 0.1 eV were 0.3 eV from measured ones on average, and anion vacancies' 0.5 eV."}}, "run_times": {"this_property": ["Our DFT code, r²SCAN single point (35 atoms, 24 k-points): 21 s on 4 vCPUs (AMD EPYC).", "Our DFT code, HSE06 single point with band energies (35 atoms, 24 k-points, bands at 4 k-points): 5.2 min on 16 vCPUs (AMD EPYC).", "Our DFT code, r²SCAN single point with band energies (35 atoms, 40 k-points, bands at 4 k-points): 15 s on 16 vCPUs (AMD EPYC).", "Our DFT code, r²SCAN DFPT Γ-point phonons, permittivity and Born charges with their ground state (35 atoms, 40 k-points, further k-points of its own for the field's response): 3.6 min on 16 vCPUs (AMD EPYC).", "pydefect, finite-size charge corrections, 30 runs: 2 to 10 s each on 4 vCPUs, summing to 2.0 min.", "Its runs, timed or not, include those on the perfect crystal, and the semilocal search for the defect's structures."]}}